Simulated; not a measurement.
{"formula": "LaY2GaN", "space_group": "P4/mmm", "property": "relaxed structure and formation energy", "method": {"name": "r²SCAN", "program": "dft", "known_error": "On compounds other than oxides and halides in our tests, it missed measured formation enthalpies by 0.06 eV per atom and volumes by 1.6% on average. Its competing phases and elements may have used any of our builds. Put on one zero, their energies agreed within 0.13 meV per atom in nine of ten, but about one magnetic run in fifty ended in another state."}, "notes": ["A learned potential took the relaxation's first steps, and DFT finished it. No distortion of lower symmetry was looked for, except any that an order of spins or orbitals brings, so the crystal may be unstable against one.", "The hull is built from a list of measured and predicted phases of these elements, in the same method. Most of those were relaxed by a learned potential and then loosely by DFT, which in a few left the potential's cell as it was.", "In our tests the cohesive energies of 22 transition metals missed by 0.4 eV per atom on average, and a compound carries its elements' errors in proportion.", "The states at the Fermi level are averaged over about 0.1 eV.", "Our list of phases has no other structure of this formula, so none was compared."], "structure": {"cell": {"a": 4.785, "c": 5.017}, "sites": [["La", "1a", 0, 0, 0], ["Y", "2e", 0, 0.5, 0.5], ["Ga", "1c", 0.5, 0.5, 0], ["N", "1b", 0, 0, 0.5]], "relaxed_in": "r²SCAN", "before_relaxation": {"source": "a calculated one from the Alexandria database", "space_group": "P4/mmm", "cell": {"a": 4.809, "c": 5.02}, "sites": [["La", "1a", 0, 0, 0], ["Y", "2e", 0, 0.5, 0.5], ["Ga", "1c", 0.5, 0.5, 0], ["N", "1b", 0, 0, 0.5]]}}, "values": {"formation_energy_eV_per_atom": -1.022, "energy_above_hull_meV_per_atom": 82, "cohesive_energy_eV_per_atom": 4.98, "band_gap_eV": 0.0, "states_at_fermi_level_per_eV_per_atom": 0.39, "unenhanced_sommerfeld_coefficient_mJ_per_K2_per_mol_of_atoms": 0.91, "density_g_per_cm3": 5.79, "volume_Å3_per_atom": 22.97, "magnetic_order": "none", "dimensions_of_bonding": 3, "is_polar": false, "nearest_neighbours_Å": {"Y–N": 2.39, "La–N": 2.51, "La–Ga": 3.38}, "neighbours": {"La": "2 N at 2.51 Å (180° apart), 4 Ga at 3.38 Å and 8 Y at 3.47 Å", "Y": "2 N at 2.39 Å (180° apart), 4 Y at 3.38 Å, 4 La at 3.47 Å and 4 Ga at 3.47 Å", "Ga": "4 La at 3.38 Å and 8 Y at 3.47 Å [cuboctahedron]", "N": "4 Y at 2.39 Å and 2 La at 2.51 Å [NY₄La₂ octahedron]"}, "lowest_mixture_of_other_formulas": [{"formula": "Y3GaN", "space_group": "Pm-3m", "share_of_atoms": 0.5, "formation_energy_eV_per_atom": -1.125, "structure_is_from": "OQMD"}, {"formula": "La5Ga3", "space_group": "P4/ncc", "share_of_atoms": 0.2, "formation_energy_eV_per_atom": -0.557, "structure_is_from": "the Materials Project"}, {"formula": "YN", "space_group": "Fm-3m", "share_of_atoms": 0.2, "formation_energy_eV_per_atom": -1.959, "structure_is_from": "the Materials Project"}, {"formula": "La3Ga", "space_group": "P2_1/c", "share_of_atoms": 0.1, "formation_energy_eV_per_atom": -0.38, "structure_is_from": "our own calculations"}], "energy_above_that_mixture_meV_per_atom": 82}, "notes_on_the_results": {"notes": ["The formation energy is relative to double hcp La, hcp Y (ferromagnetic in r²SCAN, unlike the real metal; the moments lower that metal by about 40 meV per Y atom), α-Ga and N₂ molecules.", "No lower state came from starting with parallel spins."]}, "run_times": {"relaxation_and_ground_state": ["The learned potential PET-MAD, first guess at the structure, which DFT may not use (5 atoms): 11 s on 4 vCPUs (AMD EPYC).", "r²SCAN single point, 5 runs (5 atoms): from 8 s (5×5×5 k-mesh, spin-polarised) to 15 s (768 k-points) on 4 vCPUs, summing to 57 s.", "r²SCAN relaxation (5 atoms, 320 k-points, 5 steps): 13 s on 4 vCPUs (Intel Xeon).", "r²SCAN single point with band energies (5 atoms, 360 k-points, bands at 193 k-points): 13 s on 4 vCPUs (Intel Xeon).", "Together these used 6.3 vCPU-minutes."]}}